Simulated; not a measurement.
{"formula": "Mg2In2Se5", "space_group": "P-3m1", "property": "lattice thermal conductivity", "of": {"temperature_K": 300}, "method": {"name": "the phonons' Boltzmann equation with three-phonon, four-phonon and isotope scattering, and wave-like tunnelling between branches, on forces from r²SCAN+rVV10", "program": "The DFT code, phono3py 4.13 and FourPhonon 1.3, with our own scripts for the force constants", "known_error": "In our test of r²SCAN+rVV10 near 300 K on 14 crystals of layers or chains, and none of molecules, it was typically a factor of 1.4 from the measured value, and mostly too high."}, "notes": ["The crystal is taken as perfectly ordered, and any mixing of its elements on one kind of site, as in a solid solution, would usually lower the conductivity, and greatly if their masses differ widely.", "The conductivity is a mean over directions, for the perfect lattice as it is at 0 K, whether or not that survives to this temperature.", "The force constants were fitted to the forces in 100 randomly displaced supercells, with Born charges found by perturbation theory with r²SCAN.", "Across weak bonds the value is the least sure: in three layered crystals, other random supercells moved it by 11 to 24%, and the ratio of the best direction to the worst by up to 37%.", "The strongest bonds set the cubic forces' share, which says little of a loosely held atom.", "The carriers' medians are weighted by the heat that each mode carries, and that of the free path needn't be the product of the other two. These medians follow whichever modes still carry the heat, so more scattering can raise them.", "The carriers' speed along a direction is only its part that way, and the figures that name no direction are of the mean.", "Branches are counted from the lowest at each wavevector.", "The phonons' mesh has 867 wavevectors, and a listed mode's share of the heat is that of all its equivalent wavevectors together. The modes nearest Γ also stand for the longer waves that the mesh misses, so their shares, and those of the lowest frequencies, depend on the mesh.", "Tunnelling between branches is in the conductivity, and is left out of the shares of the heat and of the medians.", "An element's sites are numbered in the order in which the structure lists them.", "Wavevectors q are in the reciprocal axes of the conventional cell."], "caution": "The crystal's structure or ground state is in some doubt; see the notes after the results.", "structure": {"cell": {"a": 4.021, "c": 16.431}, "sites": [["Mg", "2d", "1/3", "2/3", 0.0957], ["In", "2d", "1/3", "2/3", 0.6714], ["Se", "1a", 0, 0, 0], ["Se", "2d", "1/3", "2/3", 0.404], ["Se", "2d", "1/3", "2/3", 0.8233]], "relaxed_in": "r²SCAN+rVV10", "starting_structure": "a calculated one, made by putting other elements into a structure from the Materials Project or the Crystallography Open Database and relaxing it with the learned potential PET-OMat"}, "values": {"conductivity_W_per_m_K": 3.6, "conductivity_by_axis_W_per_m_K": {"a": 4.9, "b": 4.9, "c": 0.94}, "isotopically_pure_conductivity_W_per_m_K": 3.6, "conductivity_in_100_nm_grains_W_per_m_K": 2.5, "conductivity_by_axis_within_one_100_nm_grain_W_per_m_K": {"a": 3.5, "b": 3.5, "c": 0.56}, "frequency_below_which_heat_is_carried_in_100_nm_grains_cm-1": {"50%": 54, "90%": 92}, "percent_of_heat_by_the_lowest_three_branches_in_100_nm_grains": 41, "lattice_thermal_diffusivity_mm2_per_s": 2.3, "isochoric_heat_capacity_MJ_per_m3_K": 1.54, "heat_carriers": {"median_free_path_nm": 33, "median_speed_km_per_s": 1.8, "median_lifetime_ps": 17, "percent_of_heat_capacity_that_carries_half_the_heat": 2.2}, "heat_carriers_along_the_best_direction": {"median_speed_km_per_s": 1.5, "median_lifetime_ps": 16, "percent_of_heat_capacity_that_carries_half_the_heat": 1.7}, "heat_carriers_along_the_worst_direction": {"median_speed_km_per_s": 1.2, "median_lifetime_ps": 53, "percent_of_heat_capacity_that_carries_half_the_heat": 0.13}, "frequency_below_which_heat_is_carried_cm-1": {"50%": 46, "90%": 83}, "percent_of_heat_by_frequency_cm-1": {"0 to 20": 12, "20 to 40": 28, "40 to 60": 29, "60 to 80": 19, "80 to 100": 5, "100 to 120": 2, "over 120": 3}, "percent_of_heat_by_branch": {"1": 11, "2": 18, "3": 19, "4": 12, "5": 9, "6": 8, "7 to 27": 22}, "modes_that_carry_the_most_heat": [{"branch": 3, "at": "q = (1/17, 0, 0)", "equivalent_wavevectors": 6, "frequency_cm-1": 23, "speed_km_per_s": 3.9, "lifetime_ps": 50, "percent_of_heat": 4.4}, {"branch": 1, "at": "q = (1/17, 0, 0)", "equivalent_wavevectors": 6, "frequency_cm-1": 8, "speed_km_per_s": 1.7, "lifetime_ps": 140, "percent_of_heat": 2.6}, {"branch": 2, "at": "q = (1/17, 0, 0)", "equivalent_wavevectors": 6, "frequency_cm-1": 12, "speed_km_per_s": 2.1, "lifetime_ps": 93, "percent_of_heat": 2.4}, {"branch": 2, "at": "q = (1/17, 1/17, 1/3)", "equivalent_wavevectors": 12, "frequency_cm-1": 25, "speed_km_per_s": 2.2, "lifetime_ps": 38, "percent_of_heat": 1.8}, {"branch": 5, "at": "q = (1/17, 1/17, 0)", "equivalent_wavevectors": 6, "frequency_cm-1": 40, "speed_km_per_s": 3.2, "lifetime_ps": 34, "percent_of_heat": 1.7}, {"branch": 5, "at": "q = (1/17, 1/17, 1/3)", "equivalent_wavevectors": 12, "frequency_cm-1": 38, "speed_km_per_s": 2.5, "lifetime_ps": 32, "percent_of_heat": 1.7}, {"branch": 2, "at": "q = (1/17, 1/17, 0)", "equivalent_wavevectors": 6, "frequency_cm-1": 23, "speed_km_per_s": 2.3, "lifetime_ps": 60, "percent_of_heat": 1.6}, {"branch": 6, "at": "q = (1/17, 1/17, 1/3)", "equivalent_wavevectors": 12, "frequency_cm-1": 44, "speed_km_per_s": 2.7, "lifetime_ps": 22, "percent_of_heat": 1.5}], "heat_capacity_weighted_anharmonic_linewidth_percent_of_frequency": 3.5, "cubic_forces_at_classical_thermal_displacements_percent_of_harmonic": 21, "four_phonon_percent_of_heat_carrying_phonons_scattering": 13, "tunnelling_percent_of_conductivity": 4}, "ground_state": {"method": "r²SCAN+rVV10", "program": "dft", "energy_above_hull_meV_per_atom": 11, "magnetic_order": "none"}, "notes_on_the_results": {"notes": ["The conductivity would be 16% higher without four-phonon scattering, and 4% lower in the relaxation-time approximation.", "Our own correction for the longest sound waves, which phono3py's mesh samples poorly, gives 8% of the conductivity.", "The grains' walls are taken to scatter every phonon. The conductivity in grains includes 0.13 W/(m K) of tunnelling, which was calculated again with the walls' scattering added to the modes' widths. The values by axis within one grain include tunnelling.", "Tunnelling isn't calculated again for the mean values without four-phonon scattering and with one isotope of each element, but is held at 0.13 W/(m K).", "By the fitted force constants, the lowest optical mode at Γ is 25 cm⁻¹, moving the atoms mostly perpendicular to c, with 61% of its kinetic energy on In and 39% on Se (37% on Se2); and the lowest mode of the waves that double the cell, at A, is 13 cm⁻¹, moving the atoms mostly perpendicular to c, with 63% of its kinetic energy on Se (31% on Se3 and 18% on Se2), 27% on In and 10% on Mg. Under 40 cm⁻¹ the fit can be off by tens of cm⁻¹, and can hide a weak instability. A mode can be low because its atoms are heavy, so these shares needn't show which atom is held most loosely.", "A separate calculation of its harmonic spectrum, by frozen waves, found no imaginary mode at its own wavevectors.", "The remaining notes are on the crystal's structure and ground state.", "At its size, the gap in r²SCAN+rVV10 is typically 20 to 40% too narrow, by our tests, and can be under half the real one."]}, "run_times": {"this_property": ["Drawing of randomly displaced supercells: 1 s on 4 vCPUs (AMD EPYC).", "r²SCAN+rVV10 single point, 74 runs: from 13 s (36 atoms, 4 k-points) to 64 s (36 atoms, 8 k-points) on 4 vCPUs, summing to 31 min.", "r²SCAN+rVV10 single point, 4 runs: from 3 s (27 atoms, 36 k-points) to 4 s (45 atoms, 24 k-points) on one H100 GPU, summing to 14 s.", "r²SCAN+rVV10 single point, 26 runs: from 6 s (36 atoms, 6 k-points) to 17 s (45 atoms, 4 k-points) on 16 vCPUs, summing to 4.6 min.", "r²SCAN DFPT permittivity and Born charges with their ground state (9 atoms, 144 k-points, 288-point k-mesh for the density and further k-points of its own for the field's response): 2.7 min on 4 vCPUs (AMD EPYC 9R45).", "phono3py and FourPhonon, phonon Boltzmann transport with three-phonon scattering and randomly sampled four-phonon processes, after a fit of force constants to given forces (9 atoms, 867 three-phonon q-points): 2.0 min on 16 vCPUs (Intel Xeon).", "Together these used 4.0 vCPU-hours and 14 s of an H100."]}}